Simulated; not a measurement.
{"step": "CHOH* → HCO* + H*", "face": "HfSi(210)", "about": "Part of a network of reactions for the thermal atomic layer deposition of HfSi on itself. The slab was cut from the crystal at rev-vdW-DF2's lattice (a = 6.878, b = 3.778, c = 5.234 Å), and is 6.0 Å thick, with its lowest 42% of atoms held and Si outermost. In rev-vdW-DF2 it had the lowest surface energy of 39 endings of 9 low-index faces that aren't polar, each in its smallest cell, at chemical potentials midway between those of the film's equilibria with its two neighbouring solids. In rev-vdW-DF2's tests of this slab with Cl, CO and an adatom, a finer k-mesh than the energies' moved an energy of adsorption by up to 0.004 eV (0.2%), a wider cell (where the site was the same) by 0.009 eV (0.5%), and more held layers by 0.07 eV (4.1%), where the percentages are of those energies' mean size.", "method": "Plane-wave PAW DFT in our DFT code. rev-vdW-DF2 made the structures and vibrations, from starts that learned potentials proposed, and r²SCAN+rVV10, optB88-vdW and RPBE are single points on those structures. optB88-vdW is close kin to rev-vdW-DF2, so their agreement shows little, and RPBE has no dispersion, so it binds large fragments too weakly. A star marks what is adsorbed. Each fragment is alone in its cell on a clean face, where a film that grows is crowded and rough. Energies are electronic, with no zero-point energy unless they say so. The slab is Hf24Si24, with its lowest 20 atoms held, in a cell of 1.07 nm² by 22.5 Å, with a dipole correction. Its k-mesh is 2×2 shifted for structures and 3×3 for energies, which are extrapolated from a Gaussian smearing of 0.2 eV. Each energy had a search for lower electronic states. rev-vdW-DF2's also tested for a magnet, and the other methods have spin only where it found one. Wavenumbers are with the slab held still, so by the reduced mass the stretch of a bond to one of its atoms is too low, by up to about half where that atom is much the lighter. Reactants and products are each at their lowest found, and apart, from runs that aren't among those timed here. Atoms count as bonded within 1.22 times the sum of their covalent radii plus 0.1 Å, and hollows of different stacking aren't told apart.", "search": "The learned potential PET-MAD began 18 scans and 40 guesses with the bonds half made, and refined the lowest, which it also tried at 24 other places. Another learned potential climbed from 32 copies of the lowest tops. DFT tried 3 of the lowest paths, and a lower one may exist. Moves between sites and conformers are taken to be faster than the step. One calculator jumped between all these structures, which is the likely cause of any warning on its trajectory's energy.", "known_errors": ["Against 15 barriers of small molecules on Ru, Rh, Ir and NiAl, derived from measurements (three are those of functionals that match molecular beams, one of them RPBE), the mean absolute error was 0.41 eV (46% of the mean size) in rev-vdW-DF2, 0.50 (55%) in r²SCAN+rVV10, 0.35 (39%) in optB88-vdW and 0.16 (18%) in RPBE. On average rev-vdW-DF2 put the 7 from the gas 0.56 eV (77%) too low, the 5 splittings on the surface 0.29 eV (31%) too low and the 3 recombinations 0.28 eV (22%) too high. In rev-vdW-DF2, 29 differences between them of over 0.2 eV (0.87 on average) were 58% off, and 86% had the right sign. So rev-vdW-DF2 missed our pass mark (0.2 eV and 25%, with differences under 50% off and 85% right in sign). RPBE met it. Trends between faces are barely tested. No measured case had a halogen, a precursor or a large ligand, or was on Mo or a silicide.", "A random 162 steps were searched again on PET-MAD alone, about three times as hard and from another seed. In rev-vdW-DF2 its top was over 0.1 eV lower (about 14% of a typical barrier) in 24, and that much higher in 11. Only 10 of the lower ones were converged saddles that lead to the products, and those were at most 0.5 eV lower.", "As a test of the program alone, VASP made r²SCAN+rVV10 single points on the same structures for 1099 steps of smaller fragments without spin. Its barriers differed from our DFT code's by a mean 0.004 eV (0.6% of their mean size), and by at most 0.03."], "outcome": "The top is a saddle that was converged on DFT's forces, with a negative curvature along its mode. DFT relaxations from its two sides gave the structures before and after it. Those could stop at 0.05 eV/Å, so either may be a shelf and no true minimum.", "top_above_the_reactants_eV": {"rev-vdW-DF2": 0.75, "r²SCAN+rVV10": 0.82, "optB88-vdW": 0.79, "RPBE": 0.79, "range": "0.07 eV, 9% of their mean size (0.07 eV without RPBE)"}, "reaction_energy_eV": {"rev-vdW-DF2": -0.5, "r²SCAN+rVV10": -0.46, "optB88-vdW": -0.51, "RPBE": -0.45, "range": "0.06 eV, 12% of their mean size (0.05 eV without RPBE)", "signs": "agree"}, "rates": {"about": "By transition-state theory, at kT/h over the highest in free energy of the top and the two sides, with no tunnelling, diffusion or count of equivalent paths. Where two fragments meet, a constant is per site, and is to be multiplied by both coverages. The adsorbate's atoms vibrate harmonically on a rigid slab, with imaginary modes and those under 50 cm⁻¹ raised to that, which understates the entropy of what is loosely bound.", "°C": [200, 300, 400], "forward": {"rev-vdW-DF2_zero_point_change_to_the_top_eV": -0.17, "rev-vdW-DF2_prefactor_over_the_top_at_300_°C_per_s": "5.8e+12", "log10_rate_constant_per_s": {"rev-vdW-DF2": [6.5, 7.7, 8.4], "r²SCAN+rVV10": [5.7, 7.0, 7.9], "optB88-vdW": [6.1, 7.3, 8.1], "RPBE": [6.1, 7.3, 8.1], "range": [0.8, 0.7, 0.5], "range_without_RPBE": [0.8, 0.7, 0.5]}}, "backward": {"rev-vdW-DF2_zero_point_change_to_the_top_eV": -0.02, "rev-vdW-DF2_prefactor_over_the_top_at_300_°C_per_s": "7.4e+12", "log10_rate_constant_per_s": {"rev-vdW-DF2": [-0.2, 2.1, 3.7], "r²SCAN+rVV10": [-0.6, 1.8, 3.5], "optB88-vdW": [-0.8, 1.7, 3.3], "RPBE": [-0.2, 2.1, 3.8], "range": [0.6, 0.4, 0.5], "range_without_RPBE": [0.6, 0.4, 0.4]}}}, "in_rev-vdW-DF2": {"apart": {"CHOH*": "C to 2 Hf and 1 Si; O to 1 Hf", "HCO*": "C to 2 Hf and 1 Si; O to 1 Hf", "H*": "H to 2 Hf"}, "along_the_path": {"before": {"eV_against_the_top_on_the_structures_mesh": -0.75, "parting_O3–H4_Å": 0.98, "bonded": "C to 2 Hf and 1 Si; O to 1 Hf"}, "top": {"eV_against_the_top_on_the_structures_mesh": 0.0, "parting_O3–H4_Å": 1.32, "bonded": "C to 2 Hf and 1 Si; O to 1 Hf; H to 1 Hf"}, "after": {"eV_against_the_top_on_the_structures_mesh": -1.19, "parting_O3–H4_Å": 2.35, "bonded": "C to 2 Hf and 1 Si; O to 1 Hf; H to 2 Hf and 1 Si"}}, "at_the_top": {"bonds_to_the_slab_Å": {"C1–Si(s)": [1.89], "C1–Hf(s)": [2.36, 2.49], "O3–Hf(s)": [2.1], "H4–Hf(s)": [2.15]}, "own_bonds_Å": {"C1–H2": 1.1, "C1–O3": 1.45}, "bader_charge_e": -1.57, "bader_charges_e": {"C1": -0.72, "H2": 0.06, "O3": -0.96, "H4": 0.04}, "work_function_eV": {"clean": 4.4, "with_it": 4.52}, "d_band_centre_of_the_bonded_atoms_when_clean_eV": 1.42, "largest_move_of_a_slab_atom_Å": 0.26, "wavenumbers_cm-1": "1433i 171 307 360 427 550 641 880 983 1120 1199 2977", "structure_Å": "C1 0.00 0.00 1.02; H2 0.61 -0.56 1.74; O3 -1.28 0.37 1.59; H4 -1.39 1.53 0.98; Hf(s) 1.01 -1.34 -0.82; Hf(s) -1.90 -0.05 -0.38; Si(s) 0.52 1.51 0.02"}}, "run_times": ["a search for a fragment's poses with the learned potential PET-MAD (52 atoms): 80 s on 16 vCPUs (Intel Xeon).", "a search for a step's saddles with the learned potential PET-MAD (52 atoms): 389 s on 16 vCPUs (AMD EPYC).", "rev-vdW-DF2 search for a saddle and its ends in our DFT code, with the learned potential PET-MAD choosing the steps (52 atoms): 663 s on 16 vCPUs (AMD EPYC).", "rev-vdW-DF2 relaxation of a slab in our DFT code (48 atoms): 69 s on 16 vCPUs (Intel Xeon).", "rev-vdW-DF2 single point on a slab in our DFT code, with a search for lower electronic states, 3 runs (48 to 52 atoms): 25 to 253 s each on 16 vCPUs (AMD EPYC, Intel Xeon).", "r²SCAN+rVV10 single point on a slab in our DFT code, with a search for lower electronic states, 2 runs (48 to 52 atoms): 90 to 152 s each on 16 vCPUs (AMD EPYC).", "optB88-vdW single point on a slab in our DFT code, with a search for lower electronic states, 2 runs (48 to 52 atoms): 50 to 52 s each on 16 vCPUs (AMD EPYC).", "RPBE single point on a slab in our DFT code, with a search for lower electronic states, 2 runs (48 to 52 atoms): 24 to 35 s each on 16 vCPUs (AMD EPYC).", "searches for saddles and their ends with a learned potential, and not DFT (52 atoms): 11 s on one shared H100.", "rev-vdW-DF2 force constants of an adsorbate by finite differences in our DFT code (52 atoms): 322 s on 16 vCPUs (Intel Xeon)."]}